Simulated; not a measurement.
{"formula": "C14H20FNOS", "space_group": "P2_1", "property": "effective masses", "method": {"name": "r²SCAN+rVV10 without spin–orbit coupling or phonons, as the bare bands' conductivity masses, averaged over each edge's carriers at 300 K", "program": "The DFT code and BoltzTraP2 26.3.1"}, "notes": ["A carrier's mass is the harmonic mean over directions.", "The distance to the next band is the least at one k-point, among the states within 0.1 eV of the edge.", "Values are capped at 50 mₑ. A heavier mass is only rough, and the interpolation's noise can make it far too light.", "Coordinates of k are in the reciprocal axes of the conventional cell.", "The remaining notes are on the crystal's structure and ground state.", "In a crystal of molecules, the gap in r²SCAN+rVV10 was typically 35 to 45% narrower than by G₀W₀ in our tests."], "structure": {"cell": {"a": 9.168, "b": 5.978, "c": 12.486, "beta": 104.47}, "sites": [["C", "2a", 0.0166, 0, 0.3088], ["C", "2a", 0.0319, 0.7848, 0.2701], ["C", "2a", 0.0935, 0.1469, 0.7647], ["C", "2a", 0.1267, 0.575, 0.688], ["C", "2a", 0.1174, 0.2883, 0.083], ["C", "2a", 0.1504, 0.1517, 0.3516], ["C", "2a", 0.1978, 0.156, 0.4787], ["C", "2a", 0.2328, 0.2266, 0.7592], ["C", "2a", 0.2528, 0.4395, 0.7221], ["C", "2a", 0.28, 0.21, 0.1087], ["C", "2a", 0.301, 0.9525, 0.5059], ["C", "2a", 0.2947, 0.9633, 0.0837], ["C", "2a", 0.372, 0.3536, 0.0483], ["C", "2a", 0.3916, 0.9635, 0.4186], ["H", "2a", 0.0481, 0.1805, 0.1208], ["H", "2a", 0.0842, -0.0198, 0.7962], ["H", "2a", 0.0705, 0.2845, -0.0066], ["H", "2a", 0.1109, 0.4604, 0.1107], ["H", "2a", 0.1019, 0.1522, 0.5158], ["H", "2a", 0.1423, 0.7232, 0.2674], ["H", "2a", 0.1403, 0.7421, 0.6579], ["H", "2a", 0.1238, 0.3209, 0.3195], ["H", "2a", 0.2268, 0.8588, 0.124], ["H", "2a", 0.2342, 0.7986, 0.4958], ["H", "2a", 0.2618, 0.3092, 0.5054], ["H", "2a", 0.2585, 0.9372, -0.0058], ["H", "2a", 0.364, 0.4975, 0.7198], ["H", "2a", 0.3219, 0.3429, 0.9595], ["H", "2a", 0.3726, 0.5284, 0.0731], ["H", "2a", 0.3737, 0.9565, 0.5896], ["H", "2a", 0.4118, 0.9074, 0.1113], ["H", "2a", 0.4233, 0.799, 0.394], ["H", "2a", 0.4935, 0.0643, 0.4484], ["H", "2a", 0.4885, 0.2955, 0.0646], ["O", "2a", 0.3406, 0.49, 0.2813], ["N", "2a", 0.2881, 0.0745, 0.3216], ["S", "2a", 0.3768, 0.2549, 0.2565], ["F", "2a", 0.354, 0.0918, 0.7924]], "relaxed_in": "r²SCAN+rVV10", "starting_structure": "a measured one from the Crystallography Open Database"}, "values": {"electron_mass_mₑ": 5.8, "electron_masses_by_direction_mₑ": {"along b": 2.0, "at 2° from a": "over 50", "at 2° from the normal to the ab plane": "over 50"}, "electron_density_of_states_mass_mₑ": 11, "effective_density_of_conduction_states_at_300_K_per_cm3": 8.9e+20, "conduction_bottom_at": "zone-boundary point k = (0, 0.5, 0.5)", "distance_to_the_next_conduction_band_eV": 0.0, "hole_mass_mₑ": 11, "hole_masses_by_direction_mₑ": {"along a": 6.7, "along b": 8.0, "normal to the ab plane": "over 50"}, "hole_density_of_states_mass_mₑ": 11, "effective_density_of_valence_states_at_300_K_per_cm3": 8.7e+20, "valence_top_at": "near k = (0.5, 0.42, −0.5)", "distance_to_the_next_valence_band_eV": 0.0}, "ground_state": {"method": "r²SCAN+rVV10", "program": "dft", "energy_above_hull_meV_per_atom": 174, "magnetic_order": "none"}, "notes_on_the_results": {"notes": ["Electrons, whose edge lies at the zone-boundary point k = (0, 0.5, 0.5): 1.98 mₑ along b, 88 at 2° from a and 270 at 2° from the normal to the ab plane, with a harmonic mean of 5.77. Their density-of-states mass, with all bands and valleys, is 10.8 mₑ. Two bands meet at the edge, to within 5 meV.", "Holes, whose edge lies at a point near k = (0.5, 0.42, −0.5): 6.67 mₑ along a, 8.03 along b and 320 normal to the ab plane, with a harmonic mean of 10.8. Their density-of-states mass, with all bands and valleys, is 10.7 mₑ. At the edge's own wavevector, the next band lies 0.01 eV lower. Among the states within 0.1 eV of the edge, that vertical distance falls to zero.", "The remaining notes are on the crystal's structure and ground state.", "Its volume ends 6% smaller than in the measured structure from which it began. The calculation leaves out thermal and zero-point expansion."], "on_the_method": {"known_error": "We have no test on crystals of molecules or on bands as narrow as its electrons' and holes', whose masses depend strongly on the functional, and whose real carriers often hop as small polarons."}}, "run_times": {"this_property": ["r²SCAN+rVV10 single point with band energies, 5 runs (76 atoms, 18 k-points): from 9 s (bands at 2 k-points) to 3.6 min (bands at 320 k-points) on 16 vCPUs, summing to 9.3 min.", "BoltzTraP2, band interpolation and Boltzmann transport (76 atoms, 6 bands, 127 irreducible k-points): 4 s on 4 vCPUs (Intel Xeon).", "Together these used 2.5 vCPU-hours."]}}